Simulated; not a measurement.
{"formula": "Cs2Sb", "space_group": "Pnma", "property": "refractive index and optical absorption", "method": {"name": "r²SCAN+rVV10 by independent particles, moved to HSE06's gap, without excitons, local fields, phonons or spin–orbit coupling", "program": "dft", "known_error": "In our tests on 54 crystals with direct gaps over 1.2 eV, it missed the refractive index measured below the gap by 3% on average, while Abbe numbers were about a quarter too high, and absorption near the edge was often only half the measured."}, "notes": ["Local fields, which are strong in a molecule or a molecular ion, would lower the index most along its bonds, and can halve the birefringence. If p, d or f levels of Sb form a band edge, spin–orbit coupling mixes them, which can brighten a weak or forbidden transition, though not one that parity forbids, and can shrink the spread between polarisations.", "The remaining notes are on the crystal's structure and ground state.", "Without spin–orbit coupling, a narrow gap in r²SCAN+rVV10 of a compound of Sb, Te, Hg or Tl can be too wide as well as too narrow."], "caution": "Some of these results are doubtful; see the notes after them.", "structure": {"cell": {"a": 16.051, "b": 6.346, "c": 11.129}, "sites": [["Cs", "4c", 0.0048, 0.25, 0.1727], ["Cs", "4c", 0.207, 0.25, 0.9123], ["Cs", "4c", 0.255, 0.25, 0.245], ["Cs", "4c", 0.4416, 0.25, 0.918], ["Sb", "4c", 0.1665, 0.25, 0.569], ["Sb", "4c", 0.347, 0.25, 0.5959]], "relaxed_in": "r²SCAN+rVV10", "starting_structure": "a measured one from the Crystallography Open Database"}, "values": {"refractive_index_at_long_wavelengths": 2.61, "electronic_permittivity": 6.82, "refractive_index_at_589_nm": 3.01, "refractive_index_at_589_nm_by_polarisation": {"along a": 3.22, "along b": 2.89, "along c": 2.93}, "birefringence_at_long_wavelengths": 0.26, "birefringence_at_589_nm": 0.327, "abbe_number": null, "onset_of_direct_absorption_at_1_per_μm_eV": 1.1, "onset_above_band_gap_eV": 0.22, "onset_of_direct_absorption_at_10_per_μm_eV": 2.17, "direct_absorption_at_589_nm_per_μm": 6.7, "efficiency_of_an_ideal_solar_cell_0.5_μm_thick_by_direct_absorption_percent": 23.7}, "ground_state": {"method": "r²SCAN+rVV10", "program": "dft", "energy_above_hull_meV_per_atom": 0, "magnetic_order": "none"}, "notes_on_the_results": {"notes": ["Every transition is moved up by 0.29 eV, which makes the least direct gap 0.98 eV, as in HSE06. The band gap in HSE06 is 0.88 eV, and without phonons nothing is absorbed between the two.", "The transition across r²SCAN+rVV10's least direct gap, at Γ, is forbidden or nearly so: its Kane energy 2|p|²/m is under 0.01 eV. The first transition at that point whose mean Kane energy is 1 eV or more lies 1.52 eV higher.", "Some polarisation reaches 1 per μm at 1.08 eV, and at 1.26 eV all of them do, a spread of 0.19 eV. By axis, it is first reached at 1.26 eV along a, 1.08 eV along b and 1.10 eV along c.", "Up to 8 eV, the mean ε₂, smoothed by 0.1 eV, has a peak of 12 at 3.6 eV.", "Light of 589 nm lies above the direct gap, so the index there is the real part of a complex one, which we haven't tested and which can change fast with the wavelength. The mean index rises by 0.2942 from 656 to 486 nm, for an Abbe number of 6.9, which doesn't count, since the crystal absorbs at or near those wavelengths.", "Sunlight (AM1.5G) offers 52.1 mA/cm² above the band gap of 0.88 eV, of which a film 500 nm thick on a mirror, with no reflection at its front, absorbs 43.5 by direct transitions. With only the radiative loss of a perfect absorber with that gap, a film's efficiency would be 23.7%.", "Spin–orbit coupling, which is left out, narrows the least direct gap by 0.12 eV, and may move the onsets by as much.", "The onsets share the error of HSE06's gap. In our tests on 27 semiconductors to which it gave under 1 eV, HSE06 missed the measured gap by 0.2 eV on average.", "The remaining notes are on the crystal's structure and ground state.", "Learned potentials relaxed some other structures of this formula and put them higher, and DFT didn't calculate them, so one may still be lower."]}, "run_times": {"this_property": ["HSE06 single point with band energies (24 atoms, 4 k-points, bands at 7 k-points): 39 s on 32 vCPUs (AMD EPYC).", "r²SCAN+rVV10 single point with independent-particle optics, 2 runs (24 atoms, 36 k-points): 36 s (1 k-point for the optics, 45 empty bands) and 21 min (184 empty bands, k·p interpolation between the k-points) on 16 vCPUs.", "Together these used 6.1 vCPU-hours."]}}